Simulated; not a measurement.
{"formula": "Ba2Cu(PO4)2", "space_group": "C2/m", "property": "electric field gradients and quadrupole couplings", "method": {"name": "r²SCAN+U (U = 3 eV on Cu)", "program": "dft", "known_error": "In our tests on 74 crystals, none a known magnet or with a U, 83 quadrupole couplings lay typically 10% from the measured ones, but small ones can be far off, and in four salts with nearly degenerate d orbitals Fe's Mössbauer splittings were mostly 1.6 to 3 times too large."}, "notes": ["The gradients are for atoms at rest. Vzz is the tensor's principal value of largest size. A coupling is the size of eQVzz/h, for the isotope's tabulated quadrupole moment Q (Stone, IAEA, INDC(NDS)-0833, 2021). A site's number counts its element's sites in the structure's order.", "The gradients are those of the magnetic state, whose order, uneven filling of the orbitals or slight distortion can give a site a gradient or an asymmetry that the structure's symmetry forbids. Where it makes a site's atoms differ, the largest is given. An NQR line leaves out the hyperfine field of that order, which would split it.", "The remaining notes are on the crystal's structure and ground state.", "In our tests on ten oxides and oxychlorides of divalent Cu, the gap in r²SCAN with a U missed measured ones by 0.4 eV on average, and was from 1.0 too narrow to 0.4 too wide.", "r²SCAN+U can choose the wrong magnetic order, or give one to a crystal that really has none."], "caution": "Some of these results are doubtful; see the notes after them.", "structure": {"cell": {"a": 12.198, "b": 5.147, "c": 6.893, "beta": 105.63}, "sites": [["Ba", "4i", 0.326, 0, 0.2856], ["Cu", "2a", 0, 0, 0], ["P", "4i", 0.3671, 0, 0.7987], ["O", "4i", 0.2454, 0, 0.6577], ["O", "4i", 0.4539, 0, 0.6771], ["O", "8j", 0.1217, 0.2563, 0.0623]], "relaxed_in": "r²SCAN+U (U = 3 eV on Cu)", "starting_structure": "a calculated one from the Open Quantum Materials Database"}, "values": {"sites": {"Ba": {"Vzz_1e21_V_per_m2": -5.58, "asymmetry": 0.47, "isotope": "137Ba", "quadrupole_coupling_size_MHz": 31.8, "highest_NQR_line_MHz": 16.5}, "Cu": {"Vzz_1e21_V_per_m2": -8.8, "asymmetry": 0.06, "Vzz_axis": "along c", "isotope": "63Cu", "quadrupole_coupling_size_MHz": 46.8, "highest_NQR_line_MHz": 23.4}, "P": {"Vzz_1e21_V_per_m2": -1.81, "asymmetry": 0.92}, "O1": {"Vzz_1e21_V_per_m2": 7.56, "asymmetry": 0.01, "isotope": "17O", "quadrupole_coupling_size_MHz": 4.68, "highest_NQR_line_MHz": 1.4}, "O2": {"Vzz_1e21_V_per_m2": 7.58, "asymmetry": 0.14, "isotope": "17O", "quadrupole_coupling_size_MHz": 4.69, "highest_NQR_line_MHz": 1.4}, "O3": {"Vzz_1e21_V_per_m2": 9.01, "asymmetry": 0.56, "isotope": "17O", "quadrupole_coupling_size_MHz": 5.58, "highest_NQR_line_MHz": 1.59}}}, "ground_state": {"method": "r²SCAN+U", "program": "dft", "energy_above_hull_meV_per_atom": 0, "magnetic_order": "antiferromagnetic"}, "notes_on_the_results": {"notes": ["By Löwdin's projections, Cu's d orbitals hold 9.25 electrons, and dxy + dx²−y² − (dxz + dyz)/2 − dz² is −0.65, with z along the axis of Vzz. These counts move charge from anions to cations, so they compare only between sites with like neighbours, and to about 0.03 electron. A positive imbalance makes Vzz more positive, but uneven p orbitals, which aren't counted, often outweigh it.", "Where the asymmetry is near 1, Vzz's sign and axis say little.", "The remaining notes are on the crystal's structure and ground state.", "The crystal's relaxation began in space group P-1 with 13 atoms in the primitive cell, and ended within 0.03 Å of the higher symmetry of space group C2/m.", "The electrons with a U may settle in several states, and this is the lowest that a search found in this cell."]}, "run_times": {"this_property": ["r²SCAN+U single point with electric field gradients (26 atoms, 108 k-points, spin-polarised): 37 s on 16 vCPUs (AMD EPYC).", "r²SCAN+U single point (26 atoms, 108 k-points, spin-polarised): 53 s on 16 vCPUs (AMD EPYC).", "Together these used 24 vCPU-minutes."]}}